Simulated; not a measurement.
{"formula": "ScAl3N4", "space_group": "Cm", "property": "vacancy", "of": {"defect": "Sc vacancy", "charge": 0}, "method": {"name": "r²SCAN supercell, relaxed in a fixed cell", "program": "our DFT code", "known_error": "In 25 pure metals the vacancy's energy was 0.3 eV from the measured one on average and up to 1.1 eV off, and five vacancies other than O's in compounds with a gap were 0.2 to 1.1 eV too low; no alloy or metallic compound was checked, and of magnetic compounds only two oxides, whose O vacancies were 0.3 and 0.9 eV too high."}, "notes": ["It is in a supercell of 96 atoms that repeats every 11.1 Å.", "In the compound the chemical potential of Sc is at most its element's, and wherever it is lower, the vacancy costs less by as much.", "Only the neutral defect was calculated, though in a crystal with a gap a charged one may cost less.", "The remaining notes are on the crystal's structure and ground state.", "The gap in r²SCAN is typically 20 to 30% too narrow, by our tests."], "caution": "Some of these results are doubtful; see the notes after them.", "values": {"formation_energy_with_its_atom_put_in_its_element_eV": 9.71, "the_same_with_no_atom_moved_eV": 9.98, "element_as": "hcp Sc (space group P6_3/mmc, ferromagnetic in r²SCAN, unlike the real metal; the moments lower that metal by about 40 meV per Sc atom)", "change_of_net_moment_muB": 1.0, "is_lower_by_another_search": true}, "structure": {"cell": {"a": 11.564, "b": 3.205, "c": 5.596, "beta": 118.94}, "sites": [["Sc", "2a", 0, 0, 0], ["Al", "2a", 0.2402, 0, 0.8994], ["Al", "2a", 0.4946, 0, 0.4882], ["Al", "2a", 0.7479, 0, 0.4151], ["N", "2a", 0.052, 0, 0.6956], ["N", "2a", 0.3007, 0, 0.2941], ["N", "2a", 0.5628, 0, 0.2479], ["N", "2a", 0.7946, 0, 0.7943]], "relaxed_in": "r²SCAN", "starting_structure": "an ordered model of a disordered alloy, made by putting other elements into a structure from the Materials Project or the Crystallography Open Database and relaxing it with the learned potential PET-OMat"}, "ground_state": {"method": "r²SCAN", "program": "our DFT code", "energy_above_hull_meV_per_atom": 157, "magnetic_order": "none"}, "notes_on_the_results": {"notes": ["Relaxing moves the nearest atoms: 4 N by between 0.46 Å inwards and 0.10 Å outwards. That counts only the distance from the site, and the whole move is up to 0.92 Å. The distances that shorten by 0.4 Å or more, to under 3.6 Å, are 1 N–N from 3.21 to 1.41 Å, 4 Al–N from 3.71 to 2.88 Å, 2 Al–N from 3.58 to 3.18 Å and 2 N–N from 4.34 to 3.58 Å.", "The crystal's gap in r²SCAN is 4.26 eV, and the vacancy leaves 1.0 electrons in it, about 0.4 eV above the valence band, and 3.0 electrons in it, about 0.8 eV above the valence band, and 2.0 electrons in it, about 1.2 eV above the valence band, and 1.0 empty states in it, about 2.3 eV above the valence band. Further empty levels lie down to about 0.2 eV under the conduction band, and further filled levels lie up to about 0.2 eV above the valence band.", "A learned potential (PET-OMat) gave DFT its first guess. It also pushed the atoms around this vacancy to look for other minima, and the lowest that it reached in that way led DFT to the same energy as another starting structure. From the undistorted crystal, DFT reached the same energy. Four further starting structures for DFT had a new bond between two of the vacancy's anions. Those gave no clearly lower form. Also relaxed: the same site from a starting structure with bonded anions, 0.93 eV higher (its largest move is N's 1.47 Å, its shortest new contact is N–N at 1.48 Å and its highest filled level lies about 1.2 eV above the valence band); the same site from a starting structure with bonded anions, 1.73 eV higher (its largest move is N's 1.25 Å, its shortest new contact is N–N at 1.38 Å and its highest filled level lies about 1.4 eV above the valence band).", "Our separate study of its charges, by VASP in the same functional, gave the neutral vacancy 9.27 eV against its element. So a lower form may have been missed here, though that study's supercell and single k-point may account for a few tenths of an eV."]}, "run_times": {"this_property": ["The learned potential PET-OMat, relaxations of a supercell with a vacancy (95 atoms, 1 defect position): 43 s on 16 vCPUs (AMD EPYC).", "Our DFT code, r²SCAN relaxation in a fixed cell, 15 runs (6 k-points): from 27 s (96 atoms, 5 steps) to 2.7 min (95 atoms, 21 steps) on 16 vCPUs, summing to 16 min.", "Our DFT code, r²SCAN single point, 16 runs (95 atoms, spin-polarised): from 22 s (6 k-points) to 47 s (16 k-points) on 16 vCPUs (AMD EPYC), summing to 8.9 min.", "Our DFT code, r²SCAN single point, 2 runs (8 atoms): 4 s (72 k-points) and 9 s (192 k-points) on 4 vCPUs.", "Together these used 6.7 vCPU-hours.", "Its runs, timed or not, include those on the perfect crystal, but not any shared ones behind its element's energy."]}}